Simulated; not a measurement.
{"formula": "Li4PbCrO6", "space_group": "C2", "property": "effective masses", "method": {"name": "r²SCAN without spin–orbit coupling or phonons, as the bare bands' conductivity masses, averaged over each edge's carriers at 300 K", "program": "The DFT code and BoltzTraP2 26.3.1"}, "notes": ["A carrier's mass is the harmonic mean over directions.", "The distance to the next band is the least at one k-point, among the states within 0.1 eV of the edge.", "The masses are averaged over magnetic domains.", "The moments are held in their order, which a real crystal may have lost at 300 K. Another order, even of nearly the same energy, can halve or double a heavy mass.", "Values are capped at 50 mₑ. A heavier mass is only rough, and the interpolation's noise can make it far too light.", "The remaining notes are on the crystal's structure and ground state.", "r²SCAN can choose the wrong magnetic order, or give one to a crystal that really has none."], "caution": "Some of these results are doubtful; see the notes after them.", "values": {"electron_mass_mₑ": 26, "electron_masses_by_direction_mₑ": {"along b": 14, "at 7° from the normal to the bc plane": 45, "at 7° from c": "over 50"}, "electron_density_of_states_mass_mₑ": 13, "effective_density_of_conduction_states_at_300_K_per_cm3": 1.2e+21, "distance_to_the_next_conduction_band_of_its_spin_eV": 1.15, "hole_mass_mₑ": 11, "hole_masses_by_direction_mₑ": {"at 2° from [10−1]": 9.3, "along b": 12, "along [101]": 14}, "hole_density_of_states_mass_mₑ": 13, "effective_density_of_valence_states_at_300_K_per_cm3": 1.2e+21, "distance_to_the_next_valence_band_of_its_spin_eV": 0.03}, "structure": {"cell": {"a": 5.261, "b": 9.222, "c": 5.128, "beta": 108.56}, "sites": [["Li", "2a", 0, 0, 0], ["Li", "2a", 0, 0.2837, 0], ["Li", "2a", 0, 0.6782, 0], ["Li", "2b", 0, 0.8088, 0.5], ["Pb", "2b", 0, 0.4845, 0.5], ["Cr", "2b", 0, 0.1469, 0.5], ["O", "4c", 0.2362, 0.1517, 0.269], ["O", "4c", 0.2182, 0.0146, 0.7341], ["O", "4c", 0.2194, 0.3058, 0.7322]], "relaxed_in": "r²SCAN", "starting_structure": "a calculated one from the Open Quantum Materials Database"}, "ground_state": {"method": "r²SCAN", "program": "dft", "energy_above_hull_meV_per_atom": 88, "magnetic_order": "antiferromagnetic"}, "notes_on_the_results": {"notes": ["Electrons: 13.8 mₑ along b, 45.0 at 7° from the normal to the bc plane and 52 at 7° from c, with a harmonic mean of 26.3. Their density-of-states mass, with all bands and valleys, is 13.1 mₑ. At the edge's own wavevector, the next band of its spin lies 1.23 eV higher. Among the states within 0.1 eV of the edge, that vertical distance falls to about 1.15 eV.", "The gap of these bands, 0.82 eV, is well under HSE06's, 2.70, but HSE06 can overstate the gaps of such compounds, so either may be the nearer.", "The magnetic cell is twice as large as the crystal's primitive cell. That folds the bands, so the next band can be the same one, brought from another wavevector.", "The remaining notes are on the crystal's structure and ground state.", "Without a U, the gap in r²SCAN of a compound with moments on an open d shell can be several times too narrow."], "on_the_method": {"known_error": "We have no test on magnets or on bands as narrow as its electrons' and holes', whose masses depend strongly on the functional, and whose real carriers often hop as small polarons."}}, "run_times": {"this_property": ["r²SCAN single point with band energies, 4 runs (24 atoms, 168 k-points, spin-polarised): from 34 s (bands at 132 k-points) to 77 s (bands at 320 k-points) on 16 vCPUs (AMD EPYC), summing to 4.2 min.", "BoltzTraP2, band interpolation and Boltzmann transport (24 atoms, 6 bands, 406 irreducible k-points): 4 s on 4 vCPUs (AMD EPYC).", "Together these used 67 vCPU-minutes."]}}